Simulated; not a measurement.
{"formula": "Cs3Na2LaCl9", "space_group": "P-3m1", "property": "relaxed structure and formation energy", "method": {"name": "r²SCAN+rVV10", "program": "dft", "known_error": "On compounds with a large volume per atom in our tests, it missed measured formation enthalpies by 0.06 eV per atom and volumes by 1.7% on average. Its competing phases and elements may have used any of our builds. Put on one zero, their energies agreed within 0.13 meV per atom in nine of ten, but about one magnetic run in fifty ended in another state."}, "notes": ["A learned potential took the relaxation's first steps, and DFT finished it. No distortion of lower symmetry was looked for, except any that an order of spins or orbitals brings, so the crystal may be unstable against one.", "The hull is built from a list of measured and predicted phases of these elements, in the same method. Most of those were relaxed by a learned potential and then loosely by DFT, which in a few left the potential's cell as it was.", "The states at the Fermi level are averaged over about 0.1 eV.", "A label such as Cs1 counts that element's sites, in the structure's order.", "The formation energy is relative to bcc Cs, bcc Na, double hcp La and Cl₂ molecules.", "Our list of phases has no other structure of this formula, so none was compared.", "Without a U, r²SCAN+rVV10 can turn an insulating oxide or halide with moments into a metal.", "r²SCAN+rVV10 can give a metal moments that are too large, or that the real one lacks, and can choose the wrong order."], "caution": "Some of these results are doubtful; see the notes after them.", "structure": {"cell": {"a": 7.545, "c": 9.609}, "sites": [["Cs", "1a", 0, 0, 0], ["Cs", "2d", "1/3", "2/3", 0.3236], ["Na", "2d", "1/3", "2/3", 0.8354], ["La", "1b", 0, 0, 0.5], ["Cl", "3e", 0.5, 0, 0], ["Cl", "6i", 0.1697, 0.8303, 0.6686]], "relaxed_in": "r²SCAN+rVV10", "before_relaxation": {"source": "a calculated one from the Alexandria database", "space_group": "P-3m1", "cell": {"a": 7.744, "c": 9.88}, "sites": [["Cs", "1a", 0, 0, 0], ["Cs", "2d", "1/3", "2/3", 0.3138], ["Na", "2d", "1/3", "2/3", 0.8319], ["La", "1b", 0, 0, 0.5], ["Cl", "3e", 0.5, 0, 0], ["Cl", "6i", 0.1666, 0.8334, 0.6657]]}}, "values": {"formation_energy_eV_per_atom": -2.233, "energy_above_hull_meV_per_atom": 84, "cohesive_energy_eV_per_atom": 3.61, "band_gap_eV": 0.0, "states_at_fermi_level_per_eV_per_atom": 0.47, "unenhanced_sommerfeld_coefficient_mJ_per_K2_per_mol_of_atoms": 1.11, "density_g_per_cm3": 3.16, "volume_Å3_per_atom": 31.58, "magnetic_order": "ferromagnetic", "kind_of_order_is_decided_in_this_method": false, "net_moment_μB_per_formula_unit": 1.0, "dimensions_of_bonding": 3, "is_polar": false, "nearest_neighbours_Å": {"Na–Cl": 2.67, "La–Cl": 2.75, "Cs–Cl": 3.77}, "neighbours": {"Cs1": "12 Cl (6 at 3.77 and 6 at 3.88 Å) [CsCl₁₂ cuboctahedron]", "Cs2": "12 Cl (6 at 3.77, 3 at 3.80 and 3 at 3.95 Å) [CsCl₁₂ cuboctahedron]", "Na": "6 Cl (3 at 2.67 and 3 at 2.69 Å) [NaCl₆ octahedron]", "La": "6 Cl at 2.75 Å [LaCl₆ octahedron]", "Cl1": "2 Na at 2.69 Å (180° apart) and 4 Cs (2 at 3.77 and 2 at 3.80 Å)", "Cl2": "1 Na at 2.67 Å, 1 La at 2.75 Å and 4 Cs (2 at 3.77, 1 at 3.88 and 1 at 3.95 Å)"}, "lowest_mixture_of_other_formulas": [{"formula": "Cs2LaCl5", "space_group": "Pnma", "share_of_atoms": 0.533, "formation_energy_eV_per_atom": -2.646, "structure_is_from": "the Materials Project"}, {"formula": "NaCl", "space_group": "Fm-3m", "share_of_atoms": 0.267, "formation_energy_eV_per_atom": -2.147, "structure_is_from": "the Materials Project"}, {"formula": "CsCl3", "space_group": "Pnma", "share_of_atoms": 0.133, "formation_energy_eV_per_atom": -1.332, "structure_is_by_analogy": true}, {"formula": "CsCl", "space_group": "Pm-3m", "share_of_atoms": 0.067, "formation_energy_eV_per_atom": -2.341, "structure_is_from": "the Materials Project"}], "energy_above_that_mixture_meV_per_atom": 84}, "notes_on_the_results": {"notes": ["Through its 6 Cl, Na shares corners with 3 Na (Na–Cl–Na 180°) and 3 La. Through its 6 Cl, La shares corners with 6 Na. That count leaves out Cs.", "The magnetic order is undecided, since the lowest states are too close to rank with confidence.", "Its Fermi level lies about 0.1 eV below a gap of about 5.2 eV, with 1 hole between them for every 15 atoms."]}, "run_times": {"relaxation_and_ground_state": ["The learned potential PET-MAD, first guess at the structure, which DFT may not use (15 atoms): 13 s on 4 vCPUs (AMD EPYC).", "r²SCAN+rVV10 single point, 2 runs (15 atoms): 20 s (72 k-points, light settings) and 25 s (18 k-points, spin-polarised) on 4 vCPUs (Intel Xeon).", "r²SCAN+rVV10 single point, 8 runs (spin-polarised): from 6 s (15 atoms, 72 k-points, light settings) to 2.4 min (30 atoms, 144 k-points) on 16 vCPUs (Intel Xeon), summing to 4.9 min.", "r²SCAN+rVV10 relaxation (15 atoms, 100 k-points, spin-polarised, 6 steps): 23 s on 16 vCPUs (Intel Xeon).", "r²SCAN+rVV10 single point with band energies, 2 runs (15 atoms, 288 k-points, spin-polarised): 12 s (bands at 24 k-points) and 2.4 min (bands at 84 k-points) on 16 vCPUs.", "Together these used 2.2 vCPU-hours."]}}